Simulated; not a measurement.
{"formula": "BaPtTe", "space_group": "P-6m2", "property": "Bader charges", "method": {"name": "r²SCAN+rVV10, with Bader's analysis of the density", "program": "our DFT code", "known_error": "In our tests on over 100 crystals, our DFT code's and VASP's mean charges of an element differed by 0.01 e in the median, and by about 0.3 e at most, in perchlorates, where our DFT code's match a calculation with all the electrons."}, "notes": ["A Bader charge is not an oxidation state: in a salt it's usually smaller, and in an alloy it also counts how the atoms share the space.", "Our own script averages the atoms' charges, and gives any maximum of the density on a bond between two like atoms of a non-metal or metalloid to those atoms.", "Electrons between the atoms, as in an electride, count as an atom's unless the density has a maximum there.", "The values leave out spin–orbit coupling."], "values": {"mean_charges_e": {"Ba": 1.36, "Pt": -0.93, "Te": -0.43}, "mean_basin_volumes_Å3": {"Ba": 26.1, "Pt": 29.0, "Te": 30.8}}, "structure": {"cell": {"a": 4.645, "c": 4.599}, "sites": [["Ba", "1a", 0, 0, 0], ["Pt", "1d", "1/3", "2/3", 0.5], ["Te", "1f", "2/3", "1/3", 0.5]], "relaxed_in": "r²SCAN+rVV10", "starting_structure": "a calculated one from the Alexandria database"}, "ground_state": {"method": "r²SCAN+rVV10", "program": "our DFT code", "energy_above_hull_meV_per_atom": 123, "magnetic_order": "none"}, "run_times": {"this_property": ["Our DFT code, r²SCAN+rVV10 single point with Bader charges (3 atoms, 2,940 k-points): 33 s on 4 vCPUs (Intel Xeon)."]}}